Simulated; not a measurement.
{"material": "amorphous Ge₄₇Se₅₃", "family": "selector and phase-change alloys", "design": {"base": "Ge", "second": "Se", "second_percent": 53, "third": null, "third_percent": 0, "fourth": null, "fourth_percent": 0}, "nominal_atomic_percent": {"Ge": 47.0, "Se": 53.0}, "method": "One cell of this glass, which learned potentials quenched from the melt and DFT then relaxed. One cell's values scatter about the glass's. The melts were cooled under a load, which was chosen to bring six trial glasses near their measured densities. So fast a quench leaves more disorder than a real glass has, and the composition may really crystallise or unmix. VASP then calculated the cells in r²SCAN+rVV10 at one k-point, without spin. A cell counts as relaxed if no force is over 0.15 eV/Å. A learned potential proposes how the ions follow a strain or a field, and directions in which it slides are pinned. That can leave one cell's modulus a fifth too high. The moduli are Voigt's averages, an upper bound. Neighbours are counted within 0.4 Å of the sum of their covalent radii but not across four-membered rings, and their means are over the atoms. The mean bond length averages each kind of bond's median. The formation energy is from the elements' crystals and molecules, whose runs had their own cutoff and k-meshes, with no correction. The electrons' responses are plain r²SCAN's. The spectrum is of independent electrons on a finer mesh, with the empty bands raised by HSE06's shift. Tauc's line is fitted where α is 100,000 to 400,000 per cm. The index is at 1550 nm, from that spectrum alone. The index leaves out the defects' absorption, below the Tauc gap or under 0.25 eV in r²SCAN. A nearly gapless cell's index can be a fifth from the others'.", "check_against_measurements": {"summary": "Against measurements on chalcogenide films and glasses, this method's mean error, and its root-mean-square error in a change, were: density 3% low and 4% (32 cases, and 1 with no value); Young's modulus 14% low and 20% (32 cases); index 7% high and 11% (18 cases); dielectric constant κ 4% high and 24% (8 cases, and 2 with no value); Tauc gap 22% low and 29% (27 cases). Over amorphous materials of all sorts, they were 1% high and 2% for 50 bond lengths, and 1% high and 13% for 53 coordination numbers. Between like materials the Tauc gap did no better than predicting no change. There were too few cases to judge dielectric constant κ. No formation energy or thermal conductivity was compared.", "properties": {"density": {"bar": "met", "least_change_taken_as_resolved": "10%"}, "Young's modulus": {"bar": "missed, with an error in a change of 20%, against a bar of 13% and 44% for predicting no change", "least_change_taken_as_resolved": "22%"}, "refractive index": {"bar": "missed, with an error in a change of 11%, against a bar of 3.5% and 22% for predicting no change", "least_change_taken_as_resolved": "13%"}, "mean bond length": {"bar": "missed, with an error in a change of 2.7% among films, against a bar of 2% and 22% for predicting no change", "least_change_taken_as_resolved": "4%"}, "mean coordination number": {"bar": "missed, with an error in a change of 13% (15% among films), against a bar of 10% and 69% for predicting no change", "least_change_taken_as_resolved": "17%"}}, "failed": {"Tauc gap, between like materials": "an error in a change of 29%, against a bar of 9% and 24% for predicting no change"}}, "atoms_in_the_cell": {"Ge": 47, "Se": 53}, "density_g_per_cm3": 4.638, "youngs_modulus_gpa": 22.46, "mean_coordination": 2.92, "mean_bond_length_angstrom": 2.494, "formation_energy_ev_per_atom": -0.133, "static_dielectric_constant": 19.278, "refractive_index": 3.207, "tauc_gap_ev": 1.124, "bulk_modulus_gpa": 19.326, "shear_modulus_gpa": 8.597, "electronic_dielectric_constant": 9.412, "hse06_gap_between_levels_at_gamma_ev": 0.891, "failures": [], "structure_from_the_learned_potential": {"cubic_cell_side_angstrom": 13.938, "positions_angstrom": {"Ge": [[1.113, 1.12, 1.453], [10.159, 8.566, 3.056], [1.579, 0.865, 12.999], [13.414, 0.605, 11.766], [13.82, 12.951, 2.601], [7.081, 9.81, 8.785], [10.546, 3.311, 8.55], [6.6, 5.061, 6.849], [11.659, 11.3, 6.478], [4.016, 8.313, 9.92], [2.511, 2.973, 10.222], [1.675, 10.713, 12.591], [12.879, 2.989, 5.793], [8.938, 0.316, 0.862], [5.521, 1.751, 8.507], [6.325, 10.829, 4.698], [0.982, 5.094, 13.805], [4.116, 2.535, 5.027], [13.064, 0.118, 9.333], [8.026, 9.19, 0.376], [10.806, 11.796, 10.304], [6.497, 13.388, 7.521], [12.165, 13.074, 13.318], [8.358, 5.688, 2.618], [9.428, 11.826, 5.531], [6.556, 0.625, 3.452], [7.352, 12.188, 2.799], [11.051, 7.029, 13.893], [0.497, 4.364, 9.577], [0.2, 9.306, 9.401], [3.006, 4.935, 7.404], [11.645, 2.98, 0.401], [13.312, 13.091, 7.071], [3.675, 7.351, 13.741], [9.627, 6.402, 10.144], [7.255, 7.863, 12.185], [7.131, 4.391, 10.944], [0.186, 7.715, 11.579], [1.055, 10.69, 5.159], [3.977, 8.676, 6.437], [4.124, 13.16, 10.446], [7.922, 0.739, 10.989], [3.436, 1.605, 2.221], [9.69, 9.786, 9.362], [10.582, 5.61, 5.712], [6.826, 3.015, 0.997], [2.61, 9.076, 2.617]], "Se": [[10.319, 3.115, 6.016], [12.758, 0.573, 5.267], [0.008, 3.289, 1.597], [7.808, 2.654, 9.145], [1.528, 12.132, 6.957], [2.653, 6.125, 1.497], [12.716, 10.507, 4.48], [4.86, 8.972, 4.09], [3.511, 0.379, 4.297], [7.695, 8.155, 2.547], [2.269, 2.932, 6.444], [2.13, 11.551, 3.199], [6.871, 11.281, 0.669], [7.497, 12.177, 9.297], [9.689, 11.779, 3.165], [11.303, 9.249, 7.61], [10.849, 6.096, 2.412], [5.785, 6.361, 13.447], [13.169, 2.656, 8.374], [8.193, 6.16, 5.206], [10.647, 13.859, 9.109], [7.363, 6.542, 9.474], [11.516, 0.589, 1.22], [2.58, 6.87, 11.66], [3.623, 9.689, 0.308], [10.596, 8.345, 11.077], [8.515, 2.041, 2.659], [13.161, 5.476, 11.228], [6.285, 2.72, 5.913], [13.531, 11.525, 0.531], [5.459, 1.168, 11.154], [2.422, 0.772, 9.338], [1.606, 8.468, 5.673], [4.367, 6.116, 5.874], [8.153, 9.844, 5.951], [9.504, 4.726, 11.734], [10.072, 12.238, 12.553], [5.741, 9.579, 11.262], [4.027, 3.781, 3.038], [11.022, 5.826, 8.287], [13.563, 7.612, 0.027], [4.257, 4.43, 9.392], [12.159, 2.54, 11.932], [10.475, 9.41, 0.662], [3.06, 12.895, 12.799], [2.47, 10.257, 10.017], [1.034, 6.091, 8.028], [13.237, 11.45, 10.454], [5.398, 0.828, 1.042], [4.972, 11.876, 6.361], [2.745, 2.94, 12.585], [8.472, 2.149, 13.156], [8.298, 13.867, 5.93]]}}, "structure_relaxed_by_dft": {"cubic_cell_side_angstrom": 13.96, "positions_angstrom": {"Ge": [[1.066, 1.1, 1.425], [10.309, 8.623, 3.032], [1.517, 0.781, 12.977], [13.357, 0.581, 11.745], [13.874, 12.941, 2.625], [7.288, 9.763, 8.506], [10.426, 3.485, 8.664], [6.726, 5.096, 6.881], [11.798, 11.476, 6.445], [4.068, 8.259, 10.004], [2.481, 2.947, 10.267], [1.622, 10.621, 12.58], [12.814, 3.179, 5.905], [8.889, 0.36, 0.938], [5.481, 1.688, 8.418], [6.407, 10.809, 4.556], [1.006, 5.213, 13.945], [4.074, 2.562, 5.022], [13.037, 0.302, 9.257], [8.104, 9.202, 0.268], [10.891, 11.784, 10.283], [6.519, 13.402, 7.414], [12.165, 13.06, 13.339], [8.382, 5.729, 2.494], [9.561, 11.88, 5.46], [6.603, 0.537, 3.609], [7.476, 12.233, 2.693], [11.064, 6.934, 13.921], [0.52, 4.406, 9.694], [0.202, 9.267, 9.477], [3.057, 5.018, 7.482], [11.642, 2.984, 0.386], [13.427, 13.303, 7.003], [3.7, 7.382, 13.908], [9.429, 6.448, 10.173], [7.253, 7.749, 12.211], [7.077, 4.223, 11.041], [0.242, 7.742, 11.722], [1.19, 10.813, 5.205], [4.194, 8.791, 6.495], [4.051, 13.152, 10.421], [7.829, 0.588, 11.069], [3.4, 1.519, 2.221], [9.806, 9.813, 9.215], [10.519, 5.553, 5.698], [6.609, 2.857, 0.939], [2.576, 9.11, 2.615]], "Se": [[10.238, 3.075, 6.14], [13.126, 0.828, 5.183], [13.917, 3.302, 1.584], [7.776, 2.48, 9.195], [1.596, 12.281, 7.005], [2.607, 6.279, 1.703], [12.89, 10.562, 4.501], [4.91, 8.951, 4.053], [3.339, 0.422, 4.367], [7.841, 8.23, 2.507], [2.218, 3.119, 6.389], [2.195, 11.651, 3.17], [6.964, 11.321, 0.57], [7.485, 12.12, 9.179], [9.815, 11.705, 3.099], [11.532, 9.378, 7.543], [10.906, 6.071, 2.397], [5.798, 6.391, 13.738], [13.057, 2.781, 8.457], [8.188, 6.178, 5.089], [10.658, 13.825, 9.02], [7.121, 6.387, 9.558], [11.529, 0.577, 1.209], [2.631, 6.825, 11.815], [3.622, 9.739, 0.364], [10.448, 8.409, 11.071], [8.387, 2.105, 2.697], [13.179, 5.502, 11.33], [6.257, 2.727, 5.941], [13.587, 11.535, 0.547], [5.392, 1.094, 11.215], [2.308, 0.774, 9.366], [1.754, 8.624, 5.872], [4.459, 6.172, 5.97], [8.269, 9.89, 5.928], [9.447, 4.717, 11.735], [10.099, 12.181, 12.519], [5.735, 9.515, 11.326], [4.064, 3.72, 2.972], [10.851, 6.028, 8.26], [13.576, 7.522, 0.168], [4.257, 4.384, 9.455], [12.052, 2.498, 11.933], [10.592, 9.358, 0.597], [2.996, 12.827, 12.813], [2.47, 10.21, 10.039], [1.081, 6.162, 8.181], [13.306, 11.451, 10.462], [5.322, 0.623, 1.081], [5.027, 11.911, 6.179], [2.678, 2.851, 12.619], [8.356, 2.077, 13.153], [8.372, 13.9, 5.836]]}}, "run_times": ["melt and quench on a learned NEP in LAMMPS, and an anneal on PET-MAD-S 1.6, 6 runs (100 atoms): 844 to 1,565 s each on 4 vCPUs (AMD EPYC).", "r²SCAN+rVV10 relaxation in VASP, 6 runs (100 atoms): 319 to 1,264 s each on 16 vCPUs (AMD EPYC, Intel Xeon).", "r²SCAN response to a field in VASP, 4 runs (100 atoms): 2,264 to 3,148 s each on 16 vCPUs (AMD EPYC).", "r²SCAN+rVV10 force constants in VASP, 4 runs (100 atoms): 411 to 595 s each on 16 vCPUs (AMD EPYC, Intel Xeon).", "r²SCAN+rVV10 elastic constants in VASP, 6 runs (100 atoms): 568 to 1,225 s each on 16 vCPUs (AMD EPYC, Intel Xeon).", "HSE06 levels in VASP, 4 runs (100 atoms): 133 to 157 s each on 16 vCPUs (AMD EPYC, Intel Xeon).", "r²SCAN optical spectrum in VASP, 4 runs (100 atoms): 314 to 632 s each on 16 vCPUs (AMD EPYC, Intel Xeon)."]}